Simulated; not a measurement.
{"material": "amorphous SiO₂/largely crystalline HfO₂ with an oxide layer of 50% Mg and 50% Po, at 10.9×10¹⁴ cations/cm²", "family": "thinner and thicker dipole layers between amorphous silica and largely crystalline hafnia", "design": {"dopant": "Mg", "codopant": "Po", "share": 50, "cations": 12}, "added_cations_1e14_per_cm2": {"Mg": 5.44, "Po": 5.44}, "method": "Learned potentials made this structure. NEP89 quenched the two films, and PET-MAD relaxed them, and then, with every mass set to 25 u, melted the middle of the stack at 5000 K, held it at 3200 K for 4.5 ps, cooled it to 1400 K in 9 ps and then to 100 K, and relaxed it. r²SCAN in our DFT code at 500 eV (PAW, Γ point, dipole correction) then relaxed it for up to 12 steps, towards 0.12 eV/Å. Atoms tagged 0 stayed where the potentials put them, and those tagged 2 moved as one body. The undoped stacks' and crystalline oxides' values were calculated beforehand in our DFT code, with the same PAW files. A threshold shift is the vacuum step of a blank, which is the same stack with a layer of HfO₂, less this stack's. The blank's layer has as many cations as this one. What HSE06 adds to the blank is taken from a blank with eight. No cell was tested for whether bonds still join the silica to the hafnia.", "check_against_measurements": {"summary": "At these doses this method failed its check, on La, Al and Y. With 4 cations their shifts from the blank were 0.165 V off (root mean square), where predicting no shift gives 0.166, and with 12 they were 0.37 V off, against 0.29. From the stack with no layer, which wasn't the check's zero, they were 0.05 and 0.20 V off. At both doses the three came out in the measured order, and differences between them were 0.04 and 0.31 V off, against 0.26 and 0.47 for predicting none. The measured values were interpolated or scaled from other doses. The other elements, and the gap, thickness and energy, are unchecked.", "properties": {}}, "limits": "There is no silicon channel, gate metal or fixed charge, and the layer was put at the interface by hand. The potentials have no explicit long-range electrostatics. PET-MAD's energies favour large dipoles more than r²SCAN's do, so it probably exaggerates differences between layers. The slab's free faces can set its gap. The melt's height is fixed by an assumed volume for each oxide, which the added thickness mostly repeats.", "zero_of_the_shifts": "The blank only adds HfO₂ to HfO₂, which should shift nothing, yet its vacuum step lies 0.41 ± 0.05 V from that of the stack with no layer, for an unknown cause. So the zero of these shifts is unsure by about that much, and those from the blank were mostly more negative than the measured ones.", "cells": 127, "threshold_shift_V": {"mean": -0.661, "standard_error": 0.072}, "added_thickness_angstrom": {"mean": 3.429, "standard_error": 0.022}, "slab_gap_r2SCAN_plus_HSE06_opening_eV": {"mean": 3.761, "standard_error": 0.064}, "energy_per_cation_from_crystalline_oxide_eV": {"mean": -0.07, "standard_error": 0.019}, "single_cells_shifts_V": [-0.49, 1.29, -0.68, 1.49, -0.74, 0.11, -0.29, -1.14, -1.18, -0.83, -0.49, 0.43, -0.86, -0.81, 0.39, -1.12, -0.51, -0.8, 0.41, 1.1, -0.16, -1.91, 0.64, -0.14, -1.97, -0.3, -0.7, -0.08, -2.11, -1.42, -2.0, -0.6, -0.6, 0.47, -1.99, -0.58, -0.63, -1.07, 0.08, -2.03, -2.0, -1.69, -0.39, -1.71, -0.07, -0.47, 0.28, -0.43, -0.53, 0.73, 0.59, -1.14, 0.14, -0.38, -0.36, -2.07, 0.22, -0.48, 0.11, -1.11, -0.97, -0.67, -0.75, -0.39, -0.71, -1.41, -0.45, -0.86, -1.66, -0.3, -0.51, 0.21, -0.03, -0.69, 0.04, -0.88, -2.5, -0.66, -0.26, -0.58, -0.58, 0.65, -1.19, -1.39, 0.4, -0.29, -1.65, -2.06, -1.23, -1.11, -1.58, -0.5, -2.42, -2.51, -1.08, -0.86, -0.47, -0.96, -0.86, -0.78, -0.35, 0.69, -1.43, -0.3, -0.95, -0.28, -0.81, -1.74, -0.5, -1.42, -0.39, -1.41, -0.44, 0.28, -1.19, 0.94, -1.71, -0.25, 0.01, -0.21, -1.03, 0.14, -0.1, -0.35, -1.96, -0.52, -1.6], "report": "Means over 127 cells, each ± its standard error. Learned potentials melted, quenched and relaxed them, and r²SCAN relaxed their middles further.\nLeft out: 1 because the gap was under 0.2 eV.\nThreshold shift from the blank: −0.66 ± 0.07 V. Single cells scatter by 0.81 V, with quartiles of −1.14, −0.58 and −0.23 V.\nThat is a dipole of −0.16 ± 0.02 D for each added cation, counted positive where the hafnia's side is positive.\nFrom the stack with no layer, the shift would be −0.25 ± 0.08 V. At this dose that zero came nearer the measurements, on the three elements that were compared.\nFormal ionic charges on the same atoms, with no electronic screening, would give −7.37 ± 0.50 V from the blank.\nIn 4 of the cells, HSE06 at fixed atoms moves the shift by −0.02 ± 0.02 V. That isn't included.\nMeasured with Mg alone, in other stacks: −0.2 V (Ritzenthaler et al., ICICDT 2015) and −0.5 V (Sato et al., VLSI Symposium 2008), both at unknown doses.\nNo measured shift was compared for Po.\nMg: effective coordination number 4.4, with Mg–O bonds of 2.03 Å. Of its oxygens, 40% also bind Si and 52% Hf. Its depths have a standard deviation of 2.7 Å.\nPo: effective coordination number 3.8, with Po–O bonds of 2.10 Å. Of its oxygens, 36% also bind Si and 46% Hf. Its depths have a standard deviation of 2.1 Å.\nAgainst the stack with no layer, Si–O–Si bridges change by −3.6 ± 0.2 a cell, and oxygens on just one Si by +7.4 ± 0.4. Against the blank, whose HfO₂ itself opens about two bridges, they change by −1.2 ± 0.2 and +2.5 ± 0.4.\nThickness added to the stack with no layer: +3.43 ± 0.02 Å. The melt was held 3.45 Å taller, by an assumed 31.7 Å³ for each added cation with its oxygen, so this thickness mostly repeats an input.\nGap of the whole slab: 3.76 ± 0.06 eV, against 5.10 in the blank. It is r²SCAN's mean of 2.81 eV, plus the 0.95 eV that HSE06 adds in 4 of the cells.\nIn r²SCAN the highest filled state lies 93% on O, with 32% in the two unmelted outer layers. In r²SCAN the lowest empty state lies 48% on O, 46% on Po, with 2% in the two unmelted outer layers. A state's shares are as our DFT code divides it among the atoms, and another division would give other shares.\nEnergy to take in a cation from MgO (space group 225, relaxed in r²SCAN in VASP) and PoO₂ (space group 225, relaxed in r²SCAN in VASP): −0.07 ± 0.02 eV. It includes what the fast quench leaves in the glass.\nThe blank's layer has as many cations as this one. What HSE06 adds to the blank is taken from a blank with eight. No cell was tested for whether bonds still join the silica to the hafnia.\nr²SCAN's root mean square force on the melted atoms was 0.39 eV/Å before it relaxed them. The largest force left in a cell has a median of 0.13 eV/Å, and is at most 1.77.", "run_times": ["melt and quench of 2 cells with the learned potential PET-MAD, 64 runs (174 atoms): 2,159 to 5,844 s each on 4 vCPUs (AMD EPYC, Intel Xeon).", "r²SCAN relaxation in our DFT code, 128 runs (174 atoms): 508 to 2,954 s each on 16 vCPUs (AMD EPYC, Intel Xeon).", "HSE06 single point in our DFT code, 4 runs (174 atoms): 959 to 1,443 s each on 16 vCPUs (AMD EPYC)."]}